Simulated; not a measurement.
{"formula": "NpFe2Si2", "space_group": "I4/mmm", "property": "Mössbauer parameters", "of": {"nucleus": "237Np"}, "method": {"name": "r²SCAN", "program": "dft", "known_error": "In our tests its isomer shifts missed 6 measured ones by 6 mm/s on average, of a range of 92."}, "notes": ["The parameters are for atoms at rest. They are calculated with harder PAW data than usual. Velocities are for the γ ray of 59.54 keV. The coupling is eQVzz, for the ground level's tabulated quadrupole moment Q of +3886 mb (Stone, IAEA, INDC(NDS)-0833, 2021).", "The isomer shift is against NpAl₂, from the density at the nucleus by a straight line that is fitted to the measured shifts of 6 sites. So few sites, of which only one is in a metal, make the known error itself unsure. The one of Np(VI) was missed by 16 mm/s when it was left out of the fit. We haven't compared this nucleus's calculated couplings with measured ones.", "Spin–orbit coupling is left out, which can move the gradients at and beside Np. In our tests it moved some heavy elements' by next to nothing, and Bi's in Bi₂Se₃ by over half.", "The gradients are those of the magnetic state, whose order, uneven filling of the orbitals or slight distortion can give a site a gradient or an asymmetry that the structure's symmetry forbids.", "The remaining notes are on the crystal's structure and ground state.", "A partly filled 5f shell has several states in r²SCAN, and a calculation can end in one that is up to 0.1 eV per atom above the lowest, with another gap and another ranking of the magnetic orders. In our tests, r²SCAN's volumes for metals with moments on uranium, plutonium or americium ran from 6% too small to 15% too large.", "The ground state's moments on neptunium are the spins alone, without the orbital moments that spin–orbit coupling brings. The real moments on neptunium, and their order, may be quite different, and in many such metals they vanish.", "DFT can miss strong correlation in the 5f bands of neptunium, so the real states at the Fermi level may be quite different.", "r²SCAN can give a metal moments that are too large, or that the real one lacks, and can choose the wrong order."], "caution": "The crystal's structure or ground state is in some doubt; see the notes after the results.", "values": {"sites": {"Np": {"isomer_shift_mm_per_s": 7, "quadrupole_coupling_mm_per_s": null}}}, "structure": {"cell": {"a": 4.006, "c": 9.79}, "sites": [["Np", "2a", 0, 0, 0], ["Fe", "4d", 0, 0.5, 0.25], ["Si", "4e", 0, 0, 0.3745]], "relaxed_in": "r²SCAN", "starting_structure": "a calculated one from the Materials Project"}, "ground_state": {"method": "r²SCAN", "program": "dft", "energy_above_hull_meV_per_atom": 0, "magnetic_order": "antiferromagnetic"}, "notes_on_the_results": {"notes": ["At Np the calculation gives a quadrupole coupling eQVzz of −26.76 mm/s, from Vzz = −13.7 at 67° to its shortest bond (to Si) and η = 0.11, with Vzz in 10²¹ V/m².", "No quadrupole coupling is given as a value, since the f shell may be partly filled, and this calculation can't be relied on for which of its orbitals are filled.", "No hyperfine field is given, since at Np it usually comes mostly from the 5f electrons' orbital moment, which needs spin–orbit coupling.", "The remaining notes are on the crystal's structure and ground state.", "In its magnetic order, a distortion strains the crystal by up to 1.3% and shifts atoms by up to 0.02 Å, which is averaged out in the structure that is given.", "Spin–orbit coupling takes the ground state's density of states at the Fermi level from 0.44 to 0.54 per eV per atom."]}, "run_times": {"this_property": ["r²SCAN single point with electric field gradients, 2 runs (10 atoms, spin-polarised, 800 eV cutoff): 6.6 min (1,320 k-points) and 11 min (2,400 k-points) on 16 vCPUs (AMD EPYC)."]}}